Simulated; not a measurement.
{"formula": "MgCrNi6", "space_group": "P4/mmm", "property": "optical response and colour of a metal", "method": {"name": "r²SCAN", "program": "dft", "known_error": "In our tests on 21 metals, its reflectance near 633 nm missed the measured one by 4 percentage points in the median, but by 19 to 28 in copper, TiN and AuAl₂, and in an earlier test by 38 in VN."}, "notes": ["The spectrum is that of independent particles, without local fields or spin–orbit coupling. The free electrons' damping isn't calculated, but taken as 0.1 eV. The transitions between bands are smeared by 0.1 eV, and their lifetimes, which would smooth peaks and dips, are left out.", "A reflectance is a flat surface's at normal incidence, and the colour is that of its mirror reflection in daylight. They and ε are means over polarisations. The film is free-standing and has that mean ε, and the sunlight is AM1.5G. The sphere is far smaller than the wavelength, and a value for a range is a mean over photon energy.", "These are the figures of the magnetic order that is given, and can change much with that order. The plasma energy and colour can be far off if the moments are false.", "The lowest plasmon is taken as the first energy at which ε₁ rises through zero with an ε₂ under 2, or under 5 if that zero is sharp. The strongest peak of energy loss can lie far higher. Over 8 eV ε₁ often grazes zero, so the plasmon can be many eV wide, and another zero could have counted. Its energy hasn't been tested against measurement.", "The remaining notes are on the crystal's structure and ground state.", "r²SCAN puts the magnetic metals Cr, Fe and Co too low in energy beside many of their compounds, so one that has been made can seem unstable, most of all where that element is among its competing phases.", "r²SCAN can give a metal moments that are too large, or that the real one lacks, and can choose the wrong order."], "structure": {"cell": {"a": 3.558, "c": 7.124}, "sites": [["Mg", "1a", 0, 0, 0], ["Cr", "1b", 0, 0, 0.5], ["Ni", "1c", 0.5, 0.5, 0], ["Ni", "1d", 0.5, 0.5, 0.5], ["Ni", "4i", 0, 0.5, 0.259]], "relaxed_in": "r²SCAN", "starting_structure": "a calculated one, made by putting other elements into a structure from the Materials Project or the Crystallography Open Database and relaxing it with the learned potential PET-OMat"}, "values": {"unscreened_plasma_energy_of_free_electrons_eV": 3.26, "least_unscreened_plasma_energy_over_polarisations_eV": 2.29, "polarisation_of_plasmon_and_onset": "across c", "lowest_plasmon_eV": 10.83, "interband_onset_eV": null, "reflectance_percent": {"450 nm": 66, "550 nm": 71, "633 nm": 73, "650 nm": 73}, "permittivity_at_633_nm": {"ε1": -20, "ε2": 37}, "interband_ε2": {"0.5 eV": 57, "0.75 eV": 66, "1 eV": 58, "1.25 eV": 48, "1.5 eV": 50, "2 eV": 34, "3 eV": 13, "5 eV": 6.5}, "plasmonic_quality_−ε1/ε2_at_633_nm": 0.55, "colour_CIELAB": {"L*": 88, "a*": 1, "b*": 5, "C*": 5}, "sunlight_absorbed_by_an_opaque_piece_percent": 32, "daylight_through_a_10_nm_film_percent": 15, "width_of_hyperbolic_range_eV": 0.0, "absorption_of_a_small_sphere_in_water_um2_per_um3": {"400 to 700 nm": 12, "700 to 1350 nm": 2.7}, "mean_interband_ε2_from_800_to_2500_nm": 56}, "ground_state": {"method": "r²SCAN", "program": "dft", "energy_above_hull_meV_per_atom": 48, "magnetic_order": "ferrimagnetic"}, "notes_on_the_results": {"notes": ["The free electrons' plasma energy is 3.26 eV (3.6 across c and 2.3 along c). The plasmon is given for light polarised across c, where the crystal conducts best. That polarisation's ε₁ first rises through zero at 0.58 eV, but with an ε₂ of 63 that is too damped to count as a plasmon. The lowest zero that is sharp, or has little loss, is the plasmon at 10.83 eV.", "Up to 8 eV, the mean ε₂ of the transitions between bands has a local peak of 8.1 at 5.5 eV. For light polarised across c, the ε₂ of the transitions between bands is already over 1 at 0.3 eV, the lowest energy that is looked at, so no onset is given. A clear window, in which it stays under 1 just above the plasmon, is looked for only where the plasmon lies under 5 eV.", "The absorption of a small sphere of it in water has no strong, clear peak between 0.5 and 5 eV, but rises to 80 μm² per μm³ by 5 eV. The sphere's plasmon needs ε₁ near −3.5 and a small ε₂.", "From 0.3 eV, the lowest energy that is looked at, to 0.57 eV, ε₁ is negative for one polarisation and positive for another. But to count as hyperbolic it has to be larger in size than ε₂ in both, and no such range is 0.05 eV wide. Within that stretch it comes nearest at 0.41 eV, where ε is −39 + 80i across c and 31 + 65i along c."]}, "run_times": {"this_property": ["r²SCAN single point with independent-particle optics (8 atoms, 968 k-points, 484-point k-mesh for the optics, 134 bands, k·p interpolation between the k-points, spin-polarised): 2.9 min on 4 vCPUs (AMD EPYC)."]}}